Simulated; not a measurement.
{"formula": "Y8CAs3Te4", "space_group": "R-3m", "property": "Bader charges", "method": {"name": "r²SCAN+rVV10, with Bader's analysis of the density", "program": "our DFT code", "known_error": "In our tests on over 100 crystals, our DFT code's and VASP's mean charges of an element differed by 0.01 e in the median, and by about 0.3 e at most, in perchlorates, where our DFT code's match a calculation with all the electrons."}, "notes": ["Sites are numbered by element in the order of the structure's list, and are given only where an element's atoms differ by 0.05 e or more.", "A Bader charge is not an oxidation state: in a salt it's usually smaller, and in an alloy it also counts how the atoms share the space.", "Our own script averages the atoms' charges, and gives any maximum of the density on a bond between two like atoms of a non-metal or metalloid to those atoms.", "Electrons between the atoms, as in an electride, count as an atom's unless the density has a maximum there.", "The values leave out spin–orbit coupling."], "structure": {"cell": {"a": 8.216, "c": 21.005}, "sites": [["Y", "6c", 0, 0, 0.2603], ["Y", "18h", 0.1539, 0.8461, 0.0685], ["C", "3a", 0, 0, 0], ["As", "9e", 0.5, 0, 0], ["Te", "3b", 0, 0, 0.5], ["Te", "9d", 0.5, 0, 0.5]], "relaxed_in": "r²SCAN+rVV10", "starting_structure": "a calculated one from the Alexandria database"}, "values": {"mean_charges_e": {"Y": 1.75, "C": -2.4, "As": -1.97, "Te": -1.41}, "charges_of_unlike_sites_e": {"Te1": -1.35, "Te2": -1.43}, "mean_basin_volumes_Å3": {"Y": 16.0, "C": 24.3, "As": 33.1, "Te": 39.3}}, "ground_state": {"method": "r²SCAN+rVV10", "program": "our DFT code", "energy_above_hull_meV_per_atom": 22, "magnetic_order": "none"}, "run_times": {"this_property": ["Our DFT code, r²SCAN+rVV10 single point with Bader charges (16 atoms, 8×8×8 k-mesh): 16 s on 16 vCPUs (AMD EPYC)."]}}